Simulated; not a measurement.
{"formula": "AgZrO(PO4)", "space_group": "C2/c", "property": "large polarons", "method": {"name": "r²SCAN, by Fröhlich's model and Feynman's solution of it, from the band masses, the Born charges and the vibrations at Γ", "program": "dft", "known_error": "In our tests on six simple semiconductors and halides, the electrons' coupling lay within 20% of the value that follows from measurements in five (listed by Devreese, arXiv:cond-mat/0004497) and was half of it in CuCl (whose measured phonon we took from memory), and holes, edges of d or f bands and compounds of Pb, Bi or Po weren't tested."}, "notes": ["Masses are in electron masses, at the polar phonons' energy from each band edge, and α is the Fröhlich coupling. The model leaves out short-range forces, which can trap a carrier whatever its α.", "Here k is in the reciprocal vectors of the cell that is given.", "The remaining notes are on the crystal's structure and ground state.", "r²SCAN puts Cu's and Ag's filled d levels too high, so such a compound's gap is typically 0.8 to 1.5 eV too narrow, and can close."], "values": {"electron_frohlich_coupling": 2.84, "electron_polaron_binding_meV": 166, "electron_polaron_mass_m_e": 1.0, "hole_frohlich_coupling": null, "hole_polaron_binding_meV": null, "hole_polaron_mass_m_e": null, "mean_longitudinal_polar_phonon_meV": 56}, "structure": {"cell": {"a": 7.148, "b": 8.741, "c": 7.641, "beta": 116.9}, "sites": [["Ag", "4e", 0, 0.3264, 0.25], ["Zr", "4a", 0, 0, 0], ["P", "4e", 0, 0.6748, 0.25], ["O", "4e", 0, 0.0749, 0.25], ["O", "8f", 0.0736, 0.224, 0.6281], ["O", "8f", 0.1792, 0.4317, 0.8863]], "relaxed_in": "r²SCAN", "starting_structure": "a calculated one from the Alexandria database"}, "ground_state": {"method": "r²SCAN", "program": "dft", "energy_above_hull_meV_per_atom": 39, "magnetic_order": "none"}, "notes_on_the_results": {"notes": ["ε∞ is 3.66 and ε₀ is 20.6, and 1/ε∞ − 1/ε₀, as a mean over directions, is 0.222. The longitudinal polar modes that screen most lie between 20 and 136 meV. One mean stands for them only roughly.", "Electrons, at Γ: the conductivity mass is 0.56, and α uses ⟨√m⟩² = 0.56. Summed over the polar modes, α is 2.84, and with a mean phonon of 56 meV the length √(ħ/2mω) is 11.0 Å. The polaron is bound by 166 meV, and its mass is 1.0.", "Holes, at Γ: the conductivity mass is 9.7, and α uses ⟨√m⟩² = 11. Summed over the polar modes, α is 12.34, and with a mean phonon of 57 meV the length √(ħ/2mω) is 2.5 Å. The polaron is bound by 1080 meV, and its mass is 4500. The polaron's binding and mass are unsure, since so strongly coupled a carrier may well trap itself and hop, which a large polaron's model doesn't describe. None of these numbers for the holes counts as a value, since in r²SCAN another valley at a point near k = (0.61, 0, −0.57), or a flat stretch of the band, lies within 0.05 eV of their edge, and the model leaves that out."]}, "run_times": {"this_property": ["r²SCAN DFPT Γ-point phonons, permittivity and Born charges with their ground state (16 atoms, 45 k-points, further k-points of its own for the field's response): 27 s on 16 vCPUs (Intel Xeon).", "r²SCAN single point with band energies (16 atoms, 45 k-points, bands at 105 k-points): 13 s on 16 vCPUs (Intel Xeon).", "r²SCAN single point with band energies, 3 runs (16 atoms, 45 k-points, bands at 11 k-points): 9 to 14 s each on 4 vCPUs (Intel Xeon), summing to 32 s.", "Together these used 13 vCPU-minutes."]}}